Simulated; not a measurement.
{"formula": "BaSc2Ni9", "space_group": "R-3m", "property": "relaxed structure and formation energy", "method": {"name": "r²SCAN", "program": "dft", "known_error": "On magnetic metals in our tests, it missed measured formation enthalpies by 0.08 eV per atom and volumes by 2% on average. Its competing phases and elements may have used any of our builds. Put on one zero, their energies agreed within 0.13 meV per atom in nine of ten, but about one magnetic run in fifty ended in another state."}, "notes": ["A learned potential took the relaxation's first steps, and DFT finished it. No distortion of lower symmetry was looked for, except any that an order of spins or orbitals brings, so the crystal may be unstable against one.", "The hull is built from a list of measured and predicted phases of these elements, in the same method. Most of those were relaxed by a learned potential and then loosely by DFT, which in a few left the potential's cell as it was.", "In our tests the cohesive energies of 22 transition metals missed by 0.4 eV per atom on average, and a compound carries its elements' errors in proportion.", "The states at the Fermi level are averaged over about 0.1 eV.", "A label such as Ni1 counts that element's sites, in the structure's order.", "Our list of phases has no other structure of this formula, so none was compared."], "caution": "Some of these results are doubtful; see the notes after them.", "structure": {"cell": {"a": 4.944, "c": 23.674}, "sites": [["Ba", "3a", 0, 0, 0], ["Sc", "6c", 0, 0, 0.1427], ["Ni", "3b", 0, 0, 0.5], ["Ni", "6c", 0, 0, 0.3329], ["Ni", "18h", 0.1645, 0.8355, 0.2464]], "relaxed_in": "r²SCAN", "before_relaxation": {"source": "a guess, made by putting other elements into a known structure and scaling its cell", "space_group": "R-3m", "cell": {"a": 4.957, "c": 23.779}, "sites": [["Ba", "3a", 0, 0, 0], ["Sc", "6c", 0, 0, 0.1418], ["Ni", "3b", 0, 0, 0.5], ["Ni", "6c", 0, 0, 0.3329], ["Ni", "18h", 0.1648, 0.8352, 0.2474]]}}, "values": {"formation_energy_eV_per_atom": -0.175, "energy_above_hull_meV_per_atom": 101, "cohesive_energy_eV_per_atom": 4.51, "band_gap_eV": 0.0, "states_at_fermi_level_per_eV_per_atom": 0.85, "unenhanced_sommerfeld_coefficient_mJ_per_K2_per_mol_of_atoms": 1.99, "density_g_per_cm3": 7.51, "volume_Å3_per_atom": 13.92, "magnetic_order": "ferromagnetic", "kind_of_order_is_decided_in_this_method": true, "net_moment_μB_per_formula_unit": 2.01, "dimensions_of_bonding": 3, "is_polar": false, "nearest_neighbours_Å": {"Ni–Ni": 2.38, "Sc–Ni": 2.8, "Ba–Ni": 2.85}, "neighbours": {"Ba": "18 Ni (6 at 2.85 and 12 at 3.22 Å) and 2 Sc at 3.38 Å", "Sc": "12 Ni (6 at 2.80, 3 at 2.83 and 3 at 2.91 Å), 3 Sc at 3.07 Å and 1 Ba at 3.38 Å", "Ni1": "6 Ni at 2.38 Å and 6 Sc at 2.91 Å [icosahedron]", "Ni2": "9 Ni (3 at 2.48, 3 at 2.52 and 3 at 2.85 Å) and 3 Ba at 2.85 Å", "Ni3": "7 Ni at 2.38 to 2.52 Å, 3 Sc (2 at 2.80 and 1 at 2.83 Å) and 2 Ba at 3.22 Å [icosahedron]"}, "lowest_mixture_of_other_formulas": [{"formula": "ScNi4", "space_group": "C2/m", "share_of_atoms": 0.833, "formation_energy_eV_per_atom": -0.329, "structure_is_by_analogy": true}, {"formula": "Ba2Ni3", "space_group": "P-3m1", "share_of_atoms": 0.139, "formation_energy_eV_per_atom": -0.018, "structure_is_from": "OQMD"}, {"formula": "Ba", "share_of_atoms": 0.028}], "energy_above_that_mixture_meV_per_atom": 101}, "notes_on_the_results": {"notes": ["The formation energy is relative to bcc Ba, hcp Sc (ferromagnetic in r²SCAN, unlike the real metal; the moments lower that metal by about 40 meV per Sc atom) and ferromagnetic fcc Ni.", "DFT often gives a metal weak moments that the real one lacks, so this one's may not be real."]}, "run_times": {"relaxation_and_ground_state": ["The learned potential PET-OMat, first guess at the structure, which DFT may not use (12 atoms): 10 s on 4 vCPUs (AMD EPYC).", "r²SCAN single point, 9 runs (12 atoms): from 11 s (196 k-points, light settings) to 40 s (196 k-points, spin-polarised, light settings) on 4 vCPUs (Intel Xeon), summing to 3.8 min.", "r²SCAN single point (12 atoms, 500 k-points, spin-polarised): 11 s on 16 vCPUs (AMD EPYC).", "r²SCAN relaxation, 2 runs (12 atoms, 256 k-points): 14 s (spin-polarised, 5 steps) and 17 s (6 steps) on 16 vCPUs (AMD EPYC).", "r²SCAN single point with band energies (12 atoms, 500 k-points, bands at 150 k-points, spin-polarised): 47 s on 16 vCPUs (Intel Xeon).", "Together these used 40 vCPU-minutes."]}}